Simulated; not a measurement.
{"formula": "Li7Mg", "space_group": "Fm-3m", "property": "relaxed structure and formation energy", "method": {"name": "r²SCAN", "program": "dft", "known_error": "On alloys and other crystals with few anions or none in our tests, it missed measured formation enthalpies by 0.05 eV per atom and volumes by 1.5% on average. Its competing phases and elements may have used any of our builds. Put on one zero, their energies agreed within 0.13 meV per atom in nine of ten, but about one magnetic run in fifty ended in another state."}, "notes": ["A learned potential took the relaxation's first steps, and DFT finished it. No distortion of lower symmetry was looked for, except any that an order of spins or orbitals brings, so the crystal may be unstable against one.", "The hull is built from a list of measured and predicted phases of these elements, in the same method. Most of those were relaxed by a learned potential and then loosely by DFT, which in a few left the potential's cell as it was.", "The states at the Fermi level are averaged over about 0.1 eV.", "A label such as Li1 counts that element's sites, in the structure's order.", "The formation energy is relative to bcc Li and hcp Mg.", "Our list of phases has no other structure of this formula, so none was compared."], "values": {"formation_energy_eV_per_atom": -0.011, "energy_above_hull_meV_per_atom": 2, "cohesive_energy_eV_per_atom": 1.6, "band_gap_eV": 0.0, "states_at_fermi_level_per_eV_per_atom": 0.5, "unenhanced_sommerfeld_coefficient_mJ_per_K2_per_mol_of_atoms": 1.17, "density_g_per_cm3": 0.73, "volume_Å3_per_atom": 20.75, "magnetic_order": "none", "dimensions_of_bonding": 3, "is_polar": false, "nearest_neighbours_Å": {"Li–Li": 3.08, "Li–Mg": 3.08}, "neighbours": {"Li1": "12 Li at 3.08 Å [cuboctahedron]", "Li2": "10 Li at 3.08 Å and 2 Mg at 3.08 Å [cuboctahedron]", "Mg": "12 Li at 3.08 Å [cuboctahedron]"}, "lowest_mixture_of_other_formulas": [{"formula": "Li", "share_of_atoms": 0.75}, {"formula": "LiMg", "space_group": "Pm-3m", "share_of_atoms": 0.25, "formation_energy_eV_per_atom": -0.053, "structure_is_from": "the Materials Project"}], "energy_above_that_mixture_meV_per_atom": 2}, "structure": {"cell": {"a": 8.725}, "sites": [["Li", "4a", 0, 0, 0], ["Li", "24d", 0, 0.25, 0.25], ["Mg", "4b", 0.5, 0.5, 0.5]], "relaxed_in": "r²SCAN", "before_relaxation": {"source": "a calculated one from the Alexandria database", "space_group": "Fm-3m", "cell": {"a": 8.638}, "sites": [["Li", "4a", 0, 0, 0], ["Li", "24d", 0, 0.25, 0.25], ["Mg", "4b", 0.5, 0.5, 0.5]]}}, "notes_on_the_results": {"notes": ["The relaxed crystal is itself among the listed phases, one from Alexandria.", "The relaxation ended with a net 0.10 μB in its cell of 8 atoms, which counts as only a trace, so the final run had no spin."]}, "run_times": {"relaxation_and_ground_state": ["The learned potential PET-MAD, first guess at the structure, which DFT may not use (8 atoms): 10 s on 4 vCPUs (AMD EPYC).", "r²SCAN single point, 3 runs (8 atoms): from 3 s (6×6×6 k-mesh, spin-polarised, light settings) to 5 s (6×6×6 k-mesh, light settings) on 4 vCPUs, summing to 13 s.", "r²SCAN relaxation, 3 runs (8 atoms): from 4 s (8×8×8 k-mesh, 4 steps) to 11 s (6×6×6 k-mesh, spin-polarised, 3 steps) on 4 vCPUs, summing to 23 s.", "r²SCAN single point with band energies (8 atoms, 7×7×7 k-mesh, bands at 68 k-points): 5 s on 4 vCPUs (Intel Xeon).", "Together these used 3.4 vCPU-minutes."]}}